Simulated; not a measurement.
{"material": "amorphous Zr₈₃Hf₁₀Al₇ oxide", "nominal_atomic_percent": {"Al": 2.36, "Hf": 3.37, "O": 66.27, "Zr": 27.99}, "how_its_cells_were_made": "The learned potential PET-MAD-S 1.6 cooled 6 melts of about 99 atoms (starting temperature 3700 to 4300 K) at 82 to 280 K/ps, with its pressure corrected to DFT's, to 45% of their starting temperature, and then to 300 K in a few ps. VASP, in r²SCAN+rVV10 without spin, then relaxed each glass's atoms and volume at 0 K. Springs kept the hot anions from pairing. So fast a quench leaves more disorder than a real glass has, and the composition may really crystallise or unmix.", "cell": "Number 2 of 6. One cell's values scatter about the glass's.", "atoms_in_the_cell": {"Al": 2, "Hf": 3, "O": 65, "Zr": 28}, "structure": {"method": "A learned potential's quench, last relaxed in r²SCAN+rVV10 by our DFT code.", "cubic_cell_side_angstrom": 10.892, "positions_angstrom": {"Al": [[10.65, 1.54, 7.7], [0.03, 6.26, 9.96]], "Hf": [[10.05, 5.26, 4.55], [8.12, 5.03, 7.75], [4.01, 10.07, 8.59]], "O": [[10.58, 0.94, 2.39], [8.6, 0.17, 5.08], [2.18, 1.6, 1.34], [7.87, 2.2, 3.64], [10.31, 2.1, 9.32], [2.79, 6.98, 2.92], [7.8, 3.35, 8.88], [2.42, 9.5, 4.41], [9.33, 10.34, 9.6], [7.76, 3.99, 0.77], [2.85, 3.21, 9.63], [8.69, 1.55, 0.61], [5.9, 9.77, 5.5], [0.13, 7.99, 9.49], [5.73, 7.25, 5.64], [10.28, 3.39, 3.69], [0.65, 10.87, 10.77], [0.89, 5.2, 3.02], [0.08, 9.22, 2.09], [5.58, 9.84, 0.37], [2.88, 0.99, 6.03], [3.68, 8.54, 10.02], [6.39, 0.29, 2.45], [5.53, 1.99, 4.88], [3.57, 9.28, 6.73], [10.16, 2.39, 6.28], [1.48, 1.67, 8.13], [0.67, 8.24, 6.66], [4.6, 1.18, 8.17], [1.11, 5.43, 5.62], [3.72, 0.6, 3.08], [6.09, 7.14, 1.27], [10.27, 7.21, 3.9], [8.81, 8.59, 6.29], [1.87, 7.43, 0.53], [3.26, 6.77, 5.61], [6.99, 0.79, 9.19], [9.42, 5.51, 6.42], [8.21, 9.4, 0.77], [6.8, 4.23, 6.35], [1.93, 9.81, 8.42], [1.41, 1.69, 3.98], [1.45, 5.7, 8.99], [4.93, 4.99, 4.52], [10.66, 10.75, 7.2], [5.58, 4.43, 10.15], [8.14, 8.34, 8.66], [5.51, 1.88, 0.33], [3.97, 5.76, 0.61], [9.56, 5.24, 9.33], [5.85, 3.67, 2.42], [6.65, 6.36, 7.8], [8.15, 5.13, 3.91], [10.48, 6.2, 0.76], [4.84, 8.73, 2.93], [4.7, 3.85, 8.0], [3.7, 6.25, 7.97], [3.18, 0.31, 10.19], [3.16, 3.7, 5.85], [0.18, 10.46, 4.64], [5.85, 9.32, 8.34], [0.31, 3.31, 0.48], [7.89, 9.13, 3.54], [2.91, 3.61, 3.09], [2.77, 9.68, 1.41]], "Zr": [[1.76, 9.2, 10.36], [1.42, 1.86, 10.27], [6.73, 0.38, 4.47], [9.8, 10.68, 0.82], [10.02, 1.54, 4.51], [5.04, 5.48, 6.54], [3.84, 7.77, 1.25], [1.01, 3.08, 2.42], [9.3, 3.46, 10.42], [1.55, 10.71, 2.89], [3.19, 2.47, 7.49], [4.2, 0.42, 1.09], [1.67, 10.14, 6.3], [6.87, 8.29, 6.94], [7.3, 9.87, 9.8], [2.7, 5.34, 4.2], [5.94, 2.46, 9.24], [6.69, 3.9, 4.36], [7.12, 2.15, 1.7], [5.99, 5.12, 1.03], [3.5, 2.1, 4.4], [1.76, 6.6, 7.1], [0.64, 7.09, 2.13], [6.66, 8.98, 2.0], [3.61, 5.06, 9.6], [9.59, 9.05, 4.53], [4.23, 8.55, 4.9], [9.97, 9.07, 8.12]]}}, "density": {"method": "The volume that VASP's r²SCAN+rVV10 gave after the learned potential's quench.", "known_error": "It was 4% from the measured density (root mean square) in 45 oxide glasses and dense films.", "g_per_cm3": 5.38}, "thermal_conductivity": {"method": "Calculated by the harmonic theory of Allen and Feldman, in r²SCAN+rVV10 without spin, by our plane-wave PAW DFT code. That relaxed the cell's atoms again at its volume, to 0.003 eV/Å, and found its force constants by perturbation theory, at 500 eV and Γ. They were interpolated to 4×4×4 wavevectors, with the long-ranged forces of the Born charges. A mode's diffusivity sums its couplings to the others by the heat flux, and we gave that sum's delta function a Gaussian's standard deviation of 1.2 meV, which is four spacings of the lower half of the modes. The modes have Bose–Einstein statistics, and the structure is frozen at every temperature. Anharmonicity, the long free paths of sound waves, any electrons' heat and a film's interfaces are left out.", "known_error": "It usually reads low, and it failed its check on films. For about 55 bulk oxide glasses at room temperature, it gave a median 0.8 of the measured value, and 0.65 to 1.1 for eight in ten. About a quarter of those were measured as diffusivities, which we multiplied by our own heat capacities. For 19 oxide and nitride films the median was 0.8 too, but that range was 0.5 to 1.6, and it predicted the changes between one laboratory's films no better than assuming none. In–Zn and In–Ga–Zn oxides read 0.45 to 0.75, and no oxide of Hf or Zr could be checked. Other temperatures are nearly unchecked, and the cold values can be much lower still, as Si₃N₄'s was at 100 K.", "at_300_k_w_per_m_k": 0.958, "along_x_y_and_z_at_300_k_w_per_m_k": [0.97, 0.95, 0.954], "by_temperature_w_per_m_k": {"100 K": 0.454, "150 K": 0.649, "200 K": 0.79, "250 K": 0.888, "300 K": 0.958, "400 K": 1.04, "500 K": 1.09, "600 K": 1.12}}, "dielectric_response": {"method": "Perturbation theory in r²SCAN+rVV10 by our DFT code, on a shifted 2×2×2 mesh, with the ions' part from the harmonic modes at Γ. One soft mode can dominate that part in a cell.", "known_error": "These weren't themselves checked against measurements. In 356 oxide cells both constants were a median 2% above those of a method in VASP, whose static constant erred by about 25% against measured oxides. That one was 1.6 to 1.8 times too high for five of nine films with much La or Zr, and only 0.4 to 0.6 of the four highest measured constants, those of Nb₂O₅, SrTa₂O₆, LaLuO₃ and a bismuth borate.", "electronic_dielectric_constant": 4.33, "static_dielectric_constant": 18.4, "mean_born_charges_e": {"Al": 3.09, "Hf": 5.09, "O": -2.49, "Zr": 5.03}}, "notes_on_the_results": {"remarks": ["3 of the 6 melts showed Bragg peaks at first, and ended amorphous only when cooled again, faster."]}, "run_times": ["r²SCAN+rVV10 relaxation, perturbation theory with a field and Allen–Feldman sums in our DFT code (98 atoms): 572 s on 16 vCPUs (AMD EPYC)."]}